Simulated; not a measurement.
{"material": "amorphous SiO₂/largely crystalline HfO₂ with an oxide layer of 50% Ca and 50% Sr", "family": "dipole layers between amorphous silica and largely crystalline hafnia", "design": {"dopant": "Sr", "codopant": "Ca", "share": 50}, "added_cations_1e14_per_cm2": {"Ca": 3.63, "Sr": 3.63}, "method": "Learned potentials made this structure. NEP89 quenched the two films, and PET-MAD relaxed them, and then, with every mass set to 25 u, melted the middle of the stack at 5000 K, held it at 3200 K for 4.5 ps, cooled it to 1400 K in 9 ps and then to 100 K, and relaxed it. r²SCAN at 500 eV (PAW, Γ point, dipole correction) then relaxed it for up to 12 steps, towards 0.12 eV/Å. Atoms tagged 0 stayed where the potentials put them, and those tagged 2 moved as one body. The undoped stacks' and crystalline oxides' values were calculated beforehand in the DFT code, with the same PAW files. A threshold shift is the vacuum step of a blank, which is the same stack with a layer of HfO₂, less this stack's.", "check_against_measurements": "This method missed its check: for six elements, differences between mean shifts were 0.32 V off, where 0.25 was allowed and predicting no change gives 0.44. That supports a large change's direction, and not its size. The other quantities are unchecked. No measured shift was compared for Ca. Measured with Sr alone, in other stacks: the most negative of five caps of unknown dose (Kirsch et al., Applied Physics Letters, 2008), whose shifts were 0.25 to 0.6 V in size (Sivasubramani et al., VLSI Symposium 2007).", "limits": "There is no silicon channel, gate metal or fixed charge, and the layer was put at the interface by hand. The potentials have no explicit long-range electrostatics. PET-MAD's energies favour large dipoles more than r²SCAN's do, so it probably exaggerates differences between layers. The slab's free faces can set its gap. The melt's height is fixed by an assumed volume for each oxide, which the added thickness mostly repeats.", "note": "This is one small glass. Its step scatters from glass to glass by 0.6 to 1.2 V, depending on the layer, so only the mean of many is a prediction. A state's shares are as the DFT code divides it among the atoms, and another division would give other shares.", "zero_of_the_shifts": "The blank only adds HfO₂ to HfO₂, which should shift nothing, yet its vacuum step lies 0.26 ± 0.05 V from that of the stack with no layer, for an unknown cause. So the zero of these shifts is unsure by about that much, and those from the blank were mostly more negative than the measured ones.", "threshold_shift_of_all_cells_V": {"mean": -1.178, "standard_error": 0.075, "cells": 127, "mean_from_the_stack_with_no_layer": -0.917}, "r2SCAN": {"vacuum_step_hafnia_less_silica_eV": -0.299, "slab_gap_eV": 4.409, "highest_filled_state_shares": {"O": 0.93, "Si": 0.0, "Hf": 0.02, "Ca": 0.03, "Sr": 0.02}, "lowest_empty_state_shares": {"O": 0.64, "Si": 0.21, "Hf": 0.02, "Ca": 0.05, "Sr": 0.08}, "threshold_shift_V": -1.25, "largest_force_left_eV_per_angstrom": 0.231, "dopants": {"Ca": {"effective_coordination_number": 4.76, "oxygen_bond_angstrom": 2.341, "share_of_its_oxygens_on_Si": 0.82, "share_of_its_oxygens_on_Hf": 0.24}, "Sr": {"effective_coordination_number": 5.07, "oxygen_bond_angstrom": 2.51, "share_of_its_oxygens_on_Si": 0.47, "share_of_its_oxygens_on_Hf": 0.65}}, "Si_O_Si_bridges": 41, "oxygens_on_one_Si": 14, "O_O_bonds": 0}, "structure_from_the_learned_potentials": {"cell_angstrom": [10.5, 10.5, 29.0], "elements": "O O Si O O O O O O O Si O O O Si Si O O Si Si O O Si Si O O Si O Si Si O Si Si Si Si Si O Si Si O Si O Si O O O O O Si O O O O O O Si O O O O O O O Si O O Si O O O O O Hf O O Hf O O O O O Hf Hf Hf O Hf O O O O Hf O O O Hf O O Hf Hf O O O O O O O Hf O O O Hf Hf Hf O O O O O O O O Hf O O O Hf Hf Hf O Hf O Hf O O Hf O O O O Hf Hf Hf O O Ca O O Sr Sr Ca O Ca O O Sr O Ca O Sr O", "tags": "0101110100101101000010010111110001110000000001010000111101111101111110002112122122111122222122111122112112122111211221212211211212222112112212211111111111111111", "positions_angstrom": [[8.918, 8.432, 8.476], [3.188, 10.359, 12.395], [9.775, 1.052, 7.242], [7.718, 10.005, 10.339], [9.702, 8.426, 11.006], [5.487, 0.688, 11.172], [4.837, 8.443, 8.074], [7.49, 7.397, 10.534], [6.283, 1.078, 8.69], [0.777, 1.049, 6.655], [3.197, 7.31, 16.198], [5.702, 6.305, 5.645], [1.003, 10.413, 10.875], [5.057, 6.672, 10.115], [7.134, 6.383, 6.518], [1.57, 9.948, 12.326], [3.78, 4.45, 5.39], [2.109, 9.531, 5.53], [1.842, 8.138, 6.371], [5.511, 2.351, 8.044], [6.677, 7.733, 17.86], [2.535, 3.349, 7.344], [4.111, 5.93, 6.041], [7.971, 3.788, 10.49], [6.579, 3.515, 7.821], [9.712, 6.883, 13.07], [0.5, 1.232, 10.089], [3.134, 5.61, 12.182], [0.157, 7.36, 11.855], [8.46, 8.575, 9.981], [4.159, 5.885, 7.665], [8.142, 3.76, 7.543], [2.794, 3.078, 8.913], [10.195, 3.29, 12.316], [1.968, 5.063, 11.273], [6.691, 2.191, 16.189], [8.94, 2.442, 6.943], [2.239, 0.499, 6.228], [9.228, 8.556, 6.885], [8.087, 7.658, 6.116], [5.133, 6.892, 8.508], [8.111, 5.044, 6.518], [3.501, 2.99, 6.08], [4.367, 2.756, 9.113], [4.866, 2.257, 6.57], [10.237, 2.062, 11.239], [2.849, 6.98, 5.722], [6.696, 4.756, 10.616], [3.508, 9.333, 8.403], [3.264, 0.193, 7.509], [6.653, 6.576, 8.06], [2.259, 8.384, 7.94], [3.153, 7.794, 17.796], [0.826, 6.221, 10.924], [1.148, 3.976, 12.203], [4.454, 9.945, 11.413], [0.204, 7.961, 6.428], [2.406, 4.362, 9.849], [7.529, 2.229, 10.649], [6.38, 6.389, 12.649], [5.284, 8.839, 12.209], [0.999, 0.05, 13.682], [8.663, 4.085, 9.054], [6.785, 0.863, 10.22], [3.689, 9.632, 9.984], [8.947, 4.211, 11.72], [6.372, 6.282, 11.036], [1.821, 1.897, 9.443], [9.784, 3.024, 13.833], [9.102, 10.183, 6.633], [2.8, 1.732, 5.297], [9.939, 0.973, 8.862], [10.225, 8.037, 23.276], [4.871, 10.445, 20.027], [10.131, 2.425, 18.037], [6.725, 2.789, 23.279], [1.44, 5.193, 20.056], [1.478, 4.082, 23.65], [3.225, 1.314, 21.889], [4.92, 7.906, 19.675], [10.223, 9.288, 21.693], [3.225, 2.788, 23.276], [4.898, 1.217, 18.365], [10.222, 9.044, 19.519], [6.715, 5.209, 18.062], [8.496, 6.431, 18.001], [8.475, 1.643, 23.703], [3.225, 6.565, 21.891], [6.726, 6.564, 21.89], [8.473, 9.332, 23.651], [8.475, 5.452, 22.178], [8.528, 10.406, 20.032], [10.226, 6.566, 21.887], [1.474, 1.641, 23.701], [1.414, 1.279, 18.167], [4.994, 5.198, 20.006], [6.693, 10.443, 18.222], [10.178, 3.808, 19.574], [3.225, 8.038, 23.278], [4.975, 1.642, 23.702], [1.484, 10.44, 19.958], [8.541, 9.426, 14.53], [10.224, 1.315, 21.89], [6.754, 3.383, 15.179], [8.522, 6.402, 16.03], [4.976, 6.892, 23.703], [5.068, 6.406, 18.248], [6.724, 9.287, 21.694], [10.224, 4.039, 21.696], [10.185, 10.415, 17.993], [6.735, 8.968, 19.59], [8.522, 1.186, 18.379], [6.726, 8.037, 23.278], [10.299, 7.695, 17.874], [10.296, 5.147, 18.042], [4.971, 4.083, 23.651], [8.472, 4.084, 23.653], [3.269, 8.438, 15.07], [6.725, 1.315, 21.891], [3.295, 2.521, 17.921], [8.477, 6.891, 23.703], [4.975, 0.202, 22.178], [8.482, 7.9, 19.615], [1.484, 2.694, 19.693], [3.225, 4.038, 21.693], [3.234, 3.794, 19.6], [6.735, 3.869, 19.584], [1.474, 0.202, 22.175], [3.233, 10.471, 17.963], [4.975, 5.452, 22.178], [4.974, 9.332, 23.651], [8.474, 0.203, 22.178], [6.725, 4.037, 21.695], [3.168, 5.192, 18.135], [3.194, 9.131, 19.542], [1.473, 9.332, 23.649], [6.636, 2.535, 17.852], [8.482, 5.164, 19.973], [3.225, 9.286, 21.693], [10.225, 2.788, 23.279], [1.397, 6.436, 18.39], [1.474, 5.452, 22.178], [1.474, 6.892, 23.703], [8.379, 2.634, 19.803], [9.887, 1.029, 14.913], [1.502, 7.911, 19.782], [1.808, 6.424, 16.156], [10.305, 7.877, 15.234], [3.128, 0.321, 15.055], [7.743, 8.377, 12.793], [8.034, 1.227, 16.279], [4.18, 7.132, 13.199], [4.556, 6.42, 16.161], [5.352, 1.184, 16.14], [2.358, 3.954, 16.075], [1.456, 1.606, 16.172], [8.078, 4.91, 14.24], [1.412, 8.309, 12.387], [6.788, 9.381, 16.028], [5.003, 2.657, 19.807]]}, "structure_after_r2SCAN": {"cell_angstrom": [10.5, 10.5, 29.0], "elements": "O O Si O O O O O O O Si O O O Si Si O O Si Si O O Si Si O O Si O Si Si O Si Si Si Si Si O Si Si O Si O Si O O O O O Si O O O O O O Si O O O O O O O Si O O Si O O O O O Hf O O Hf O O O O O Hf Hf Hf O Hf O O O O Hf O O O Hf O O Hf Hf O O O O O O O Hf O O O Hf Hf Hf O O O O O O O O Hf O O O Hf Hf Hf O Hf O Hf O O Hf O O O O Hf Hf Hf O O Ca O O Sr Sr Ca O Ca O O Sr O Ca O Sr O", "tags": "0101110100101101000010010111110001110000000001010000111101111101111110002112122122111122222122111122112112122111211221212211211212222112112212211111111111111111", "positions_angstrom": [[8.918, 8.432, 8.476], [3.082, 10.422, 12.315], [9.775, 1.052, 7.242], [7.649, 9.996, 10.329], [9.635, 8.454, 10.982], [5.435, 0.712, 11.162], [4.837, 8.443, 8.074], [7.443, 7.388, 10.472], [6.283, 1.078, 8.69], [0.777, 1.049, 6.655], [2.921, 7.569, 15.845], [5.702, 6.305, 5.645], [0.952, 10.376, 10.778], [5.017, 6.673, 10.099], [7.134, 6.383, 6.518], [1.49, 9.923, 12.244], [3.78, 4.45, 5.39], [2.109, 9.531, 5.53], [1.842, 8.138, 6.371], [5.511, 2.351, 8.044], [6.458, 8.008, 17.456], [2.535, 3.349, 7.344], [4.111, 5.93, 6.041], [7.932, 3.785, 10.468], [6.579, 3.515, 7.821], [9.647, 6.855, 12.964], [0.502, 1.242, 10.074], [3.13, 5.719, 12.034], [0.097, 7.357, 11.77], [8.41, 8.581, 9.957], [4.159, 5.885, 7.665], [8.142, 3.76, 7.543], [2.794, 3.078, 8.913], [10.206, 3.383, 12.25], [1.951, 5.146, 11.177], [6.453, 2.45, 15.802], [8.94, 2.442, 6.943], [2.239, 0.499, 6.228], [9.228, 8.556, 6.885], [8.087, 7.658, 6.116], [5.133, 6.892, 8.508], [8.111, 5.044, 6.518], [3.501, 2.99, 6.08], [4.367, 2.756, 9.113], [4.866, 2.257, 6.57], [10.278, 2.11, 11.231], [2.849, 6.98, 5.722], [6.65, 4.743, 10.58], [3.508, 9.333, 8.403], [3.264, 0.193, 7.509], [6.653, 6.576, 8.06], [2.259, 8.384, 7.94], [2.869, 8.055, 17.428], [0.766, 6.247, 10.8], [1.143, 4.087, 12.157], [4.387, 9.977, 11.419], [0.204, 7.961, 6.428], [2.378, 4.382, 9.789], [7.516, 2.223, 10.659], [6.338, 6.416, 12.586], [5.215, 8.889, 12.243], [0.796, 0.047, 13.519], [8.663, 4.085, 9.054], [6.743, 0.869, 10.23], [3.678, 9.627, 9.976], [8.922, 4.244, 11.666], [6.332, 6.274, 10.987], [1.834, 1.895, 9.443], [9.828, 3.178, 13.791], [9.102, 10.183, 6.633], [2.8, 1.732, 5.297], [9.939, 0.973, 8.862], [9.961, 8.306, 22.868], [4.611, 10.716, 19.62], [9.892, 2.728, 17.593], [6.46, 3.058, 22.871], [1.165, 5.453, 19.661], [1.213, 4.351, 23.243], [2.96, 1.582, 21.481], [4.67, 8.174, 19.26], [9.959, 9.557, 21.285], [2.96, 3.056, 22.869], [4.635, 1.5, 17.972], [9.962, 9.302, 19.134], [6.454, 5.476, 17.655], [8.219, 6.709, 17.649], [8.211, 1.912, 23.295], [2.96, 6.833, 21.483], [6.462, 6.832, 21.483], [8.209, 9.601, 23.243], [8.211, 5.72, 21.77], [8.261, 10.68, 19.634], [9.961, 6.835, 21.479], [1.209, 1.91, 23.293], [1.185, 1.519, 17.848], [4.766, 5.462, 19.613], [6.441, 10.723, 17.833], [9.92, 4.075, 19.179], [2.961, 8.307, 22.87], [4.71, 1.91, 23.294], [1.225, 10.704, 19.554], [8.357, 9.603, 14.301], [9.96, 1.584, 21.482], [6.585, 3.614, 14.77], [8.359, 6.598, 15.683], [4.711, 7.16, 23.295], [4.81, 6.661, 17.862], [6.46, 9.556, 21.286], [9.96, 4.308, 21.288], [9.902, 10.676, 17.607], [6.478, 9.25, 19.193], [8.267, 1.454, 17.988], [6.462, 8.305, 22.87], [10.048, 7.94, 17.531], [10.104, 5.375, 17.607], [4.706, 4.351, 23.244], [8.207, 4.352, 23.245], [2.959, 8.717, 14.749], [6.461, 1.583, 21.483], [2.983, 2.732, 17.587], [8.213, 7.16, 23.295], [4.71, 0.47, 21.77], [8.219, 8.177, 19.248], [1.196, 2.964, 19.333], [2.96, 4.307, 21.285], [2.974, 4.059, 19.184], [6.473, 4.137, 19.177], [1.209, 0.471, 21.768], [2.996, 10.706, 17.552], [4.71, 5.721, 21.771], [4.71, 9.601, 23.243], [8.209, 0.472, 21.77], [6.46, 4.306, 21.287], [2.958, 5.506, 17.798], [2.947, 9.385, 19.148], [1.208, 9.601, 23.241], [6.394, 2.814, 17.451], [8.24, 5.448, 19.535], [2.961, 9.555, 21.286], [9.961, 3.056, 22.871], [1.179, 6.698, 18.034], [1.21, 5.721, 21.771], [1.209, 7.16, 23.295], [8.132, 2.908, 19.398], [9.648, 1.043, 14.669], [1.255, 8.182, 19.416], [1.557, 6.651, 15.806], [10.177, 8.156, 15.001], [2.911, 0.633, 14.849], [7.614, 8.448, 12.676], [7.778, 1.466, 15.896], [4.161, 7.11, 13.248], [4.348, 6.784, 15.756], [5.12, 1.449, 15.771], [0.738, 4.126, 15.651], [1.097, 1.718, 15.839], [7.904, 5.17, 13.966], [1.349, 8.293, 12.296], [6.455, 9.678, 15.64], [4.759, 2.934, 19.4]]}, "run_times": ["melt and quench of 2 cells with the learned potential PET-MAD, 64 runs (160 atoms): 1,929 to 5,325 s each on 4 vCPUs (AMD EPYC, Intel Xeon).", "r²SCAN relaxation, 127 runs (160 atoms): 106 to 887 s each on 16 vCPUs (AMD EPYC, Intel Xeon).", "HSE06 single point, 4 runs (160 atoms): 398 to 723 s each on 16 vCPUs (AMD EPYC, Intel Xeon)."]}